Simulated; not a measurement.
{"formula": "TiMn6Ge6", "space_group": "P6/mmm", "property": "relaxed structure and formation energy", "method": {"name": "r²SCAN", "program": "dft", "known_error": "On magnetic metals in our tests, it missed measured formation enthalpies by 0.08 eV per atom and volumes by 2% on average. Its competing phases and elements may have used any of our builds. Put on one zero, their energies agreed within 0.13 meV per atom in nine of ten, but about one magnetic run in fifty ended in another state."}, "notes": ["A learned potential took the relaxation's first steps, and DFT finished it. No distortion of lower symmetry was looked for, except any that an order of spins or orbitals brings, so the crystal may be unstable against one.", "The hull is built from a list of measured and predicted phases of these elements, in the same method. Most of those were relaxed by a learned potential and then loosely by DFT, which in a few left the potential's cell as it was.", "In our tests the cohesive energies of 22 transition metals missed by 0.4 eV per atom on average, and a compound carries its elements' errors in proportion.", "The states at the Fermi level are averaged over about 0.1 eV.", "A label such as Ge1 counts that element's sites, in the structure's order.", "The formation energy is relative to ω-Ti (lower in r²SCAN than its usual form), antiferromagnetic δ-Mn (lower in r²SCAN than its usual form) and diamond Ge.", "Our list of phases has no other structure of this formula, so none was compared.", "r²SCAN can give a metal moments that are too large, or that the real one lacks, and can choose the wrong order."], "values": {"formation_energy_eV_per_atom": -0.222, "energy_above_hull_meV_per_atom": 31, "cohesive_energy_eV_per_atom": 3.86, "band_gap_eV": 0.0, "states_at_fermi_level_per_eV_per_atom": 0.3, "unenhanced_sommerfeld_coefficient_mJ_per_K2_per_mol_of_atoms": 0.72, "density_g_per_cm3": 7.47, "volume_Å3_per_atom": 13.91, "magnetic_order": "ferrimagnetic", "kind_of_order_is_decided_in_this_method": true, "net_moment_μB_per_formula_unit": 13.03, "dimensions_of_bonding": 3, "is_polar": false, "nearest_neighbours_Å": {"Mn–Ge": 2.5, "Ti–Ge": 2.67}, "neighbours": {"Ti": "8 Ge (2 at 2.67 and 6 at 2.93 Å) and 12 Mn at 3.25 Å", "Mn": "6 Ge (4 at 2.50 and 2 at 2.62 Å), 4 Mn at 2.54 Å and 2 Ti at 3.25 Å [distorted icosahedron]", "Ge1": "6 Mn at 2.50 Å, 3 Ti at 2.93 Å and 3 Ge at 2.93 Å", "Ge2": "6 Mn at 2.50 Å and 3 Ge at 2.93 Å", "Ge3": "6 Mn at 2.62 Å, 1 Ti at 2.67 Å and 1 Ge at 2.77 Å"}, "lowest_mixture_of_other_formulas": [{"formula": "Mn5Ge3", "space_group": "P6_3/mcm", "share_of_atoms": 0.615, "formation_energy_eV_per_atom": -0.193, "structure_is_from": "the Materials Project"}, {"formula": "TiMnGe", "space_group": "P-62m", "share_of_atoms": 0.231, "formation_energy_eV_per_atom": -0.582, "structure_is_from": "the Materials Project"}, {"formula": "Ge", "share_of_atoms": 0.154}], "energy_above_that_mixture_meV_per_atom": 31}, "structure": {"cell": {"a": 5.073, "c": 8.111}, "sites": [["Ti", "1a", 0, 0, 0], ["Mn", "6i", 0.5, 0, 0.2497], ["Ge", "2c", "1/3", "2/3", 0], ["Ge", "2d", "1/3", "2/3", 0.5], ["Ge", "2e", 0, 0, 0.3291]], "relaxed_in": "r²SCAN", "before_relaxation": {"source": "a calculated one, made by putting other elements into a structure from the Materials Project or the Crystallography Open Database and relaxing it with the learned potential PET-OMat", "space_group": "P6/mmm", "cell": {"a": 5.091, "c": 8.083}, "sites": [["Ti", "1a", 0, 0, 0], ["Mn", "6i", 0.5, 0, 0.2483], ["Ge", "2c", "1/3", "2/3", 0], ["Ge", "2d", "1/3", "2/3", 0.5], ["Ge", "2e", 0, 0, 0.3324]]}}, "notes_on_the_results": {"notes": ["The relaxed crystal is itself among the listed phases, one built by analogy with a form of HfMn₆Ge₆."]}, "run_times": {"relaxation_and_ground_state": ["r²SCAN single point, 3 runs (13 atoms, spin-polarised): from 28 s (75 k-points) to 52 s (245 k-points, light settings) on 4 vCPUs, summing to 1.9 min.", "r²SCAN single point (13 atoms, 294 k-points, spin-polarised, light settings): 99 s on 16 vCPUs (AMD EPYC).", "r²SCAN relaxation (13 atoms, 320 k-points, spin-polarised, 5 steps): 46 s on 4 vCPUs (Intel Xeon 6975P-C).", "r²SCAN relaxation, 3 runs (spin-polarised): from 20 s (13 atoms, 320 k-points, 5 steps) to 57 s (13 atoms, 320 k-points, 7 steps) on 16 vCPUs (AMD EPYC), summing to 1.9 min.", "r²SCAN single point, 7 runs (13 atoms): from 9 s (245 k-points, light settings) to 55 s (600 k-points, spin-polarised) on 4 vCPUs, summing to 2.9 min.", "r²SCAN single point, 16 runs (spin-polarised): from 10 s (13 atoms, 245 k-points, light settings) to 34 s (26 atoms, 144 k-points, light settings) on 16 vCPUs (AMD EPYC), summing to 4.9 min.", "r²SCAN single point with band energies (13 atoms, 600 k-points, bands at 125 k-points, spin-polarised): 1.9 min on 4 vCPUs (Intel Xeon Platinum 8488C).", "Together these used 2.8 vCPU-hours."]}}